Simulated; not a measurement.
{"formula": "Li5AlO4", "space_group": "Pbca", "property": "point defect", "of": {"defect": "Ho on Li's site", "site": ["Li", "8c", 0.1669, 0.6196, 0.6058]}, "method": {"name": "HSE06 supercell at one k-point, with the atoms held where r²SCAN left them after a search in PBEsol, and corrected for its size, with the 4f electrons of Ho held in the core, as many as Ho³⁺ has", "program": "VASP 6.6.1, with our DFT code for the band gap and the permittivities, and pydefect 0.10.1 for the correction", "known_error": "This sort of defect wasn't checked systematically, but donors' levels deeper than 0.1 eV were 0.3 eV from measured ones on average, and anion vacancies' 0.5 eV; any level at which the 4f shell of Ho gains or loses an electron is missing, and so is any charge that needs one."}, "notes": ["Only the nearest neighbours are listed, so longer bonds may be left out.", "The remaining notes are on the crystal's structure and ground state.", "The gap in r²SCAN is typically 20 to 30% too narrow, by our tests."], "caution": "Some of these results are doubtful; see the notes after them.", "values": {"host_band_gap_eV": 6.63, "stable_charges": [2, 1, 0], "further_charges_may_be_stable": true, "transition_levels": [{"charges": "+2/+1", "above_valence_band_eV": 5.05, "below_conduction_band_eV": 1.58}, {"charges": "+1/0", "above_valence_band_eV": 5.64, "below_conduction_band_eV": 0.99}]}, "structure": {"cell": {"a": 8.909, "b": 9.066, "c": 9.032}, "sites": [["Li", "8c", 0.0992, 0.1445, 0.1269], ["Li", "8c", 0.1026, 0.6589, 0.8816], ["Li", "8c", 0.1315, 0.621, 0.1466], ["Li", "8c", 0.1384, 0.1018, 0.3856], ["Li", "8c", 0.1669, 0.6196, 0.6058], ["Al", "8c", 0.1162, 0.123, 0.8559], ["O", "8c", 0.0005, 0.2425, 0.9632], ["O", "8c", 0.0061, 0.5104, 0.7474], ["O", "8c", 0.2321, 0.243, 0.7519], ["O", "8c", 0.2387, 0.038, 0.9855]], "relaxed_in": "r²SCAN", "starting_structure": "a calculated one from the Materials Project"}, "ground_state": {"method": "r²SCAN", "program": "our DFT code", "energy_above_hull_meV_per_atom": 0, "magnetic_order": "none"}, "notes_on_the_results": {"notes": ["Charges from +2 to 0 were calculated, in a supercell of 80 atoms whose images lie 8.9 Å apart. There, at one mean-value k-point, away from Γ, VASP relaxed 13 defect structures with PBEsol, and then, with r²SCAN, the best at each charge that the defect held. A relaxation stops, often at its first step in the second functional, once it is predicted to gain under 4 meV more in the first or 8 meV in the second, and that gain is counted. One that runs out of steps may have up to 50 meV left. The size correction (after Kumagai and Oba) uses a static permittivity of 6.5 to 7.0 by axis. Of three sites it is on the one that is lowest at a charge of +2, by 0.46 and 0.60 eV in PBEsol. Its other charges were started only there, and on another site its levels may differ. Of the five sites that Li has, only three were calculated.", "VASP then ran HSE06 on three of the defect's structures and on the perfect cell, with the atoms held. Those are the states that were stable in r²SCAN or might become so, and the hybrid hasn't tested any other charge. The valence-band top is the perfect cell's highest level, moved by r²SCAN's step from its k-point to the true top, and the gap of 6.6 eV is HSE06's by our DFT code.", "As the Fermi level rises through the gap, the defect's charge goes from +2 to +1, then 0. (+2/+1) lies 5.05 eV above the valence-band top and 1.58 eV below the conduction-band bottom. (+1/0) lies 5.64 eV above the valence-band top and 0.99 eV below the conduction-band bottom. No negative state was found to be stable in the gap.", "Counting from the valence-band top, the study from r²SCAN's energies, in the same gap, has (+2/+1) at 5.03 eV; (+1/0) at 5.76 eV.", "At a charge of +2, it has 4 O at 2.11 to 2.46 Å and 1 Li at 2.49 Å, where Li had 4 O at 1.91 to 2.16 Å and 1 Li at 2.64 Å, and lies 0.6 Å off the site. At a charge of +1, with one unpaired electron and 58% of the atoms' spin on one Ho, it has 4 O at 2.11 to 2.50 Å and 1 Li at 2.56 Å, where Li had 4 O at 1.91 to 2.16 Å and 1 Li at 2.64 Å, and lies 0.5 Å off the site. At a charge of 0, it has 4 O at 2.13 to 2.53 Å and 1 Li at 2.59 Å, where Li had 4 O at 1.91 to 2.16 Å and 1 Li at 2.64 Å, and lies 0.5 Å off the site.", "The 4f electrons of Ho are held in the core, so any band edge, level or trapping that they would bring is left out. No run was made at a negative charge, since the search stops where PBEsol shows no level of the defect's own for more electrons, so such a state isn't ruled out.", "HSE06 often makes so wide a gap too narrow, by a few tenths of an eV or, in the widest, by over 2 eV, so levels may lie further from one edge or both than is given, and one just inside the true gap may be missed."]}, "run_times": {"this_property": ["Our DFT code, r²SCAN single point (80 atoms, 3×3×3 k-mesh): 9 s on 16 vCPUs (AMD EPYC).", "Our DFT code, HSE06 single point (80 atoms, 8 k-points): 1.8 min on 32 vCPUs (AMD EPYC).", "Our DFT code, r²SCAN single point with band energies (80 atoms, 36 k-points, bands at 4 k-points): 13 s on 16 vCPUs (AMD EPYC).", "Our DFT code, r²SCAN DFPT Γ-point phonons, permittivity and Born charges with their ground state (80 atoms, 3×3×3 k-mesh, further k-points of its own for the field's response): 3.8 min on 16 vCPUs (AMD EPYC).", "pydefect, finite-size charge corrections, 12 runs: 2 to 3 s each on 4 vCPUs, summing to 27 s.", "Its runs, timed or not, include those on the perfect crystal, and the semilocal search for the defect's structures."]}}